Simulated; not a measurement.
{"formula": "Sr7Pd2Ag2", "space_group": "Imm2", "property": "electric field gradients and quadrupole couplings", "method": {"name": "r²SCAN", "program": "our DFT code", "known_error": "In our tests on 74 crystals, 83 quadrupole couplings of various elements lay typically 10% from the measured ones, and within 25% four times in five, though small ones can be far off."}, "notes": ["The gradients are for atoms at rest. Vzz is the tensor's principal value of largest size. A coupling is the size of eQVzz/h, for the isotope's tabulated quadrupole moment Q (Stone, IAEA, INDC(NDS)-0833, 2021). A site's number counts its element's sites in the structure's order.", "The gradient at Pd is what is left of large parts that cancel. In our repeats of gradients over 0.3 × 10²¹ V/m² that passed our other checks, our DFT code's and VASP's sizes differed by over a quarter at 3 of 36 sites of Pd and 12 of 55 of Pt."], "caution": "Some of these results are doubtful; see the notes after them.", "structure": {"cell": {"a": 4.417, "b": 16.748, "c": 10.357}, "sites": [["Sr", "2a", 0, 0, 0], ["Sr", "4d", 0, 0.1183, 0.4059], ["Sr", "4d", 0, 0.312, 0.6124], ["Sr", "4d", 0, 0.3616, 0.2467], ["Pd", "4d", 0, 0.2395, 0.9118], ["Ag", "2a", 0, 0, 0.6673], ["Ag", "2b", 0, 0.5, 0.7341]], "relaxed_in": "r²SCAN", "starting_structure": "a calculated one from the Alexandria database"}, "values": {"sites": {"Sr1": {"Vzz_1e21_V_per_m2": 3.41, "asymmetry": 0.36, "isotope": "87Sr", "quadrupole_coupling_size_MHz": 25.1, "highest_NQR_line_MHz": 4.14}, "Sr2": {"Vzz_1e21_V_per_m2": 2.28, "asymmetry": 0.28, "isotope": "87Sr", "quadrupole_coupling_size_MHz": 16.8, "highest_NQR_line_MHz": 2.78}, "Sr3": {"Vzz_1e21_V_per_m2": 2.43, "asymmetry": 0.53, "isotope": "87Sr", "quadrupole_coupling_size_MHz": 17.9, "highest_NQR_line_MHz": 2.91}, "Sr4": {"Vzz_1e21_V_per_m2": 4.46, "asymmetry": 0.47, "isotope": "87Sr", "quadrupole_coupling_size_MHz": 32.9, "highest_NQR_line_MHz": 5.39}, "Pd": {"Vzz_1e21_V_per_m2": 3.87, "asymmetry": 0.76, "Vzz_axis": "along a", "isotope": "105Pd", "quadrupole_coupling_size_MHz": 61.8, "highest_NQR_line_MHz": 17.0}, "Ag1": {"Vzz_1e21_V_per_m2": null}, "Ag2": {"Vzz_1e21_V_per_m2": 1.53, "asymmetry": 0.29}}}, "ground_state": {"method": "r²SCAN", "program": "our DFT code", "energy_above_hull_meV_per_atom": 42, "magnetic_order": "none"}, "notes_on_the_results": {"notes": ["In 10²¹ V/m², Vzz comes out as +0.4 (asymmetry 0.90) at Ag1. That isn't given as a value, since it changes much with the k-points.", "By Löwdin's projections, Pd's d orbitals hold 9.47 electrons, and dxy + dx²−y² − (dxz + dyz)/2 − dz² is 0.00, with z along the axis of Vzz. These counts move charge from anions to cations, so they compare only between sites with like neighbours, and to about 0.03 electron. A positive imbalance makes Vzz more positive, but uneven p orbitals, which aren't counted, often outweigh it.", "At Sr1, Sr2, Sr3, Sr4 and Ag2, a coarser mesh of k-points may change the gradient by up to a quarter, or by 0.04 × 10²¹ V/m² where it is small.", "Where the asymmetry is near 1, Vzz's sign and axis say little."]}, "run_times": {"this_property": ["Our DFT code, r²SCAN single point with electric field gradients (11 atoms, 540 k-points): 28 s on 16 vCPUs (AMD EPYC).", "Our DFT code, r²SCAN single point with electric field gradients (11 atoms, 225 k-points): 75 s on 4 vCPUs (Intel Xeon).", "Our DFT code, r²SCAN single point (11 atoms, 225 k-points): 88 s on 4 vCPUs (AMD EPYC).", "Together these used 18 vCPU-minutes."]}}